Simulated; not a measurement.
{"material": "amorphous Si₅₀Se₅₀", "family": "selector and phase-change alloys", "design": {"base": "Se", "second": "Si", "second_percent": 50, "third": null, "third_percent": 0, "fourth": null, "fourth_percent": 0}, "nominal_atomic_percent": {"Se": 50.0, "Si": 50.0}, "method": "One cell of this glass, which learned potentials quenched from the melt and DFT then relaxed. One cell's values scatter about the glass's. The melts were cooled under a load, which was chosen to bring six trial glasses near their measured densities. So fast a quench leaves more disorder than a real glass has, and the composition may really crystallise or unmix. VASP then calculated the cells in r²SCAN+rVV10 at one k-point, without spin. A learned potential proposes how the ions follow a strain or a field, and directions in which it slides are pinned. That can leave one cell's modulus a fifth too high. The moduli are Voigt's averages, an upper bound. Neighbours are counted within 0.4 Å of the sum of their covalent radii but not across four-membered rings, and their means are over the atoms. The mean bond length averages each kind of bond's median. The formation energy is from the elements' crystals and molecules, with no correction. The electrons' responses are plain r²SCAN's. The spectrum is of independent electrons on a finer mesh, with the empty bands raised by HSE06's shift. Tauc's line is fitted where α is 100,000 to 400,000 per cm. The index is at 1550 nm, from that spectrum alone. The index leaves out the defects' absorption, below the Tauc gap or under 0.25 eV in r²SCAN. A nearly gapless cell's index can be a fifth from the others'.", "check_against_measurements": {"summary": "Against measurements on chalcogenide films and glasses, this method's mean error, and its root-mean-square error in a change, were: density 3% low and 4% (32 cases, and 1 with no value); Young's modulus 14% low and 20% (32 cases); index 7% high and 11% (18 cases); dielectric constant κ 4% high and 24% (8 cases, and 2 with no value); Tauc gap 22% low and 29% (27 cases). Over amorphous materials of all sorts, they were 1% high and 2% for 50 bond lengths, and 1% high and 13% for 53 coordination numbers. Between like materials the Tauc gap did no better than predicting no change. There were too few cases to judge dielectric constant κ. No formation energy or thermal conductivity was compared.", "properties": {"density": {"bar": "met", "least_change_taken_as_resolved": "10%"}, "Young's modulus": {"bar": "missed, with an error in a change of 20%, against a bar of 13% and 44% for predicting no change", "least_change_taken_as_resolved": "22%"}, "refractive index": {"bar": "missed, with an error in a change of 11%, against a bar of 3.5% and 22% for predicting no change", "least_change_taken_as_resolved": "13%"}, "mean bond length": {"bar": "missed, with an error in a change of 2.7% among films, against a bar of 2% and 22% for predicting no change", "least_change_taken_as_resolved": "4%"}, "mean coordination number": {"bar": "missed, with an error in a change of 13% (15% among films), against a bar of 10% and 69% for predicting no change", "least_change_taken_as_resolved": "17%"}}, "failed": {"Tauc gap, between like materials": "an error in a change of 29%, against a bar of 9% and 24% for predicting no change"}}, "atoms_in_the_cell": {"Se": 50, "Si": 50}, "density_g_per_cm3": 3.069, "youngs_modulus_gpa": 27.423, "mean_coordination": 3.02, "mean_bond_length_angstrom": 2.32, "formation_energy_ev_per_atom": -0.234, "bulk_modulus_gpa": 17.944, "shear_modulus_gpa": 11.011, "failures": [], "structure_from_the_learned_potential": {"cubic_cell_side_angstrom": 14.222, "positions_angstrom": {"Se": [[12.879, 12.232, 8.395], [0.63, 2.025, 4.241], [11.575, 5.432, 0.105], [0.533, 8.926, 6.185], [10.902, 11.502, 1.031], [8.559, 5.522, 4.541], [5.747, 2.791, 3.39], [3.901, 2.721, 11.838], [9.23, 9.214, 5.174], [11.255, 12.059, 11.494], [10.466, 13.12, 5.42], [8.137, 1.99, 11.363], [11.963, 4.427, 3.544], [8.6, 9.93, 12.826], [3.95, 5.812, 9.217], [7.213, 5.277, 1.145], [0.502, 10.971, 0.187], [1.341, 5.428, 1.814], [6.871, 12.298, 5.585], [1.784, 13.599, 6.918], [11.497, 8.343, 8.164], [3.867, 2.254, 8.177], [10.071, 5.712, 10.784], [3.384, 6.302, 13.14], [3.805, 10.205, 4.967], [10.674, 1.3, 8.275], [7.938, 2.539, 6.348], [10.984, 4.755, 7.204], [6.121, 11.101, 1.988], [4.429, 13.813, 3.88], [8.007, 13.074, 13.247], [4.439, 13.222, 13.504], [8.282, 14.132, 3.125], [0.487, 0.53, 11.542], [3.358, 4.929, 4.709], [12.109, 8.473, 12.15], [0.259, 5.266, 8.316], [1.451, 12.528, 3.466], [9.394, 8.19, 1.894], [7.561, 6.024, 8.333], [0.274, 4.402, 12.122], [6.157, 8.354, 10.695], [9.093, 11.425, 8.335], [0.244, 1.993, 0.685], [3.559, 1.878, 0.973], [4.189, 9.839, 13.264], [6.214, 9.351, 7.455], [13.162, 7.999, 3.095], [6.093, 7.855, 3.765], [11.604, 2.09, 12.344]], "Si": [[9.716, 9.278, 9.28], [4.349, 7.645, 2.278], [0.993, 7.882, 4.177], [13.661, 13.846, 6.928], [7.809, 6.756, 2.766], [11.234, 9.588, 6.229], [7.851, 3.372, 4.208], [11.109, 0.643, 14.184], [13.551, 11.608, 3.645], [10.28, 3.73, 13.62], [4.766, 4.421, 13.104], [2.74, 9.15, 3.149], [0.951, 3.885, 9.987], [7.85, 10.474, 6.469], [4.783, 7.829, 14.212], [2.133, 11.047, 1.827], [3.54, 5.458, 2.47], [13.83, 4.023, 4.8], [12.978, 0.328, 1.343], [8.731, 4.171, 11.956], [13.104, 3.895, 7.05], [13.918, 2.293, 12.761], [4.217, 11.444, 0.716], [6.878, 6.911, 13.673], [11.092, 11.722, 7.081], [5.496, 0.707, 0.406], [10.237, 2.706, 6.497], [7.635, 1.138, 13.504], [1.991, 1.095, 8.283], [9.374, 2.035, 0.672], [12.888, 0.998, 3.616], [12.7, 13.332, 4.885], [13.104, 12.133, 1.401], [13.076, 9.56, 4.752], [8.922, 7.924, 13.871], [12.9, 1.648, 7.883], [3.277, 3.77, 9.907], [9.233, 2.011, 2.968], [6.053, 6.144, 10.066], [11.148, 2.389, 4.256], [4.697, 3.839, 1.19], [10.647, 6.803, 12.73], [7.576, 8.227, 8.913], [6.139, 0.547, 2.657], [0.221, 1.731, 9.601], [6.684, 5.236, 12.114], [1.237, 5.571, 4.123], [5.267, 11.677, 4.036], [10.295, 12.823, 13.461], [10.438, 9.91, 11.485]]}}, "structure_relaxed_by_dft": {"cubic_cell_side_angstrom": 14.255, "positions_angstrom": {"Se": [[12.966, 12.178, 8.285], [0.624, 2.05, 4.15], [11.596, 5.44, 0.112], [0.512, 8.977, 6.074], [10.988, 11.643, 1.023], [8.629, 5.473, 4.578], [5.644, 2.681, 4.143], [3.906, 2.715, 11.791], [9.23, 9.274, 5.096], [11.183, 12.126, 11.476], [10.518, 13.16, 5.373], [8.119, 1.98, 11.49], [11.995, 4.449, 3.567], [8.602, 9.947, 12.917], [3.945, 5.802, 9.258], [7.221, 5.209, 1.135], [0.55, 11.085, 0.182], [1.419, 5.47, 1.734], [6.833, 12.306, 5.601], [1.854, 13.582, 6.865], [11.467, 8.407, 8.131], [3.974, 2.17, 8.145], [10.05, 5.62, 10.852], [3.362, 6.476, 13.023], [3.851, 10.156, 4.908], [11.001, 1.25, 8.293], [8.162, 2.503, 6.539], [11.133, 4.761, 7.242], [6.186, 10.949, 1.987], [4.39, 13.705, 3.748], [7.968, 13.136, 13.441], [4.602, 13.376, 13.729], [8.209, 14.2, 3.18], [0.293, 0.474, 11.889], [3.363, 4.947, 4.645], [12.049, 8.471, 12.096], [0.352, 5.231, 8.339], [1.467, 12.403, 3.531], [9.412, 8.12, 1.893], [7.587, 6.015, 8.415], [0.299, 4.414, 12.028], [6.164, 8.363, 10.723], [9.112, 11.467, 8.28], [14.197, 2.338, 0.79], [3.233, 1.824, 0.984], [4.23, 9.925, 13.312], [6.252, 9.308, 7.431], [13.245, 8.096, 2.944], [6.112, 7.749, 3.759], [11.535, 2.181, 12.374]], "Si": [[9.697, 9.352, 9.268], [4.404, 7.539, 2.222], [1.014, 7.91, 4.081], [13.848, 13.87, 6.9], [7.834, 6.651, 2.775], [11.217, 9.617, 6.168], [7.807, 3.324, 4.427], [11.086, 0.71, 14.188], [13.542, 11.687, 3.633], [10.241, 3.756, 13.71], [4.579, 4.455, 13.12], [2.824, 9.102, 3.064], [1.004, 3.69, 9.93], [7.855, 10.496, 6.452], [4.784, 7.881, 14.2], [2.223, 11.056, 1.799], [3.665, 5.297, 2.361], [13.898, 4.058, 4.788], [12.964, 0.447, 1.311], [8.636, 4.174, 12.063], [13.258, 3.883, 7.068], [13.874, 2.4, 12.822], [4.321, 11.569, 0.73], [6.866, 6.871, 13.734], [11.145, 11.757, 7.021], [5.457, 1.274, 0.676], [10.439, 2.676, 6.613], [7.582, 1.183, 13.666], [1.793, 1.407, 7.901], [9.357, 2.069, 0.766], [12.88, 1.052, 3.601], [12.763, 13.431, 4.899], [13.2, 12.274, 1.384], [13.068, 9.59, 4.668], [8.909, 7.907, 13.91], [13.314, 1.667, 7.923], [3.34, 3.652, 9.78], [9.177, 2.033, 3.067], [6.017, 6.141, 10.111], [11.153, 2.43, 4.306], [4.731, 3.584, 1.036], [10.629, 6.784, 12.75], [7.583, 8.226, 8.947], [6.081, 0.776, 2.87], [0.465, 1.437, 9.75], [6.569, 5.204, 12.171], [1.268, 5.6, 4.031], [5.328, 11.629, 3.978], [10.266, 12.908, 13.475], [10.394, 9.961, 11.505]]}}, "run_times": ["melt and quench on a learned NEP in LAMMPS, and an anneal on PET-MAD-S 1.6, 6 runs (100 atoms): 716 to 774 s each on 4 vCPUs (Intel Xeon).", "r²SCAN+rVV10 relaxation in VASP, 6 runs (100 atoms): 375 to 1,194 s each on 16 vCPUs (AMD EPYC, Intel Xeon).", "r²SCAN response to a field in VASP, 4 runs (100 atoms): 1,224 to 2,171 s each on 16 vCPUs (AMD EPYC, Intel Xeon).", "r²SCAN+rVV10 force constants in VASP, 4 runs (100 atoms): 396 to 825 s each on 16 vCPUs (Intel Xeon).", "r²SCAN+rVV10 elastic constants in VASP, 6 runs (100 atoms): 551 to 1,313 s each on 16 vCPUs (AMD EPYC, Intel Xeon).", "HSE06 levels in VASP, 4 runs (100 atoms): 83 to 147 s each on 16 vCPUs (AMD EPYC, Intel Xeon).", "r²SCAN optical spectrum in VASP, 4 runs (100 atoms): 344 to 493 s each on 16 vCPUs (AMD EPYC, Intel Xeon)."]}